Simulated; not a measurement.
{"material": "amorphous Mo₅₀Nb₃₂Ni₁₈", "nominal_atomic_percent": {"Mo": 50.0, "Nb": 32.0, "Ni": 18.0}, "how_its_cells_were_made": "The learned potential PET-MAD-S 1.6 cooled 6 melts of about 100 atoms (starting temperature 2000 to 2200 K) at 16 to 18 K/ps, with its pressure corrected to DFT's, to 45% of their starting temperature, and then to 300 K in a few ps. VASP, in r²SCAN at one k-point, without spin, then relaxed each glass's atoms and volume at 0 K. So fast a quench leaves more disorder than a real glass has, and the composition may really crystallise or unmix.", "cells": 6, "density": {"method": "The volume that VASP's r²SCAN gave after the learned potential's quench.", "known_error": "Against 31 measured amorphous metals it was 3% high on average, and its root-mean-square error in a change was 9%.", "g_per_cm3": 9.28}, "resistivity": {"method": "Calculated by the Kubo–Greenwood formula, in r²SCAN without spin, by our plane-wave PAW DFT code, at 500 eV on a shifted 3×3×3 mesh. The formula's delta function is broadened to a half-width of 0.1 eV at 1/e of its height. The cells' conductivities are averaged over the axes and then over the cells. The structure is VASP's relaxed one, with no thermal motion, so the temperature enters only by the Fermi function. Spin–orbit coupling, localisation beyond the cell, and a real sample's impurities, voids and surfaces are left out.", "known_error": "It narrowly missed our bar on 93 measured amorphous metals with under 40% of Mn, Fe and Co. It was about 10% low on average, and the root-mean-square error of the logarithm was 26% (32% among films), against 53% for one constant. By a split made afterwards, the 71 that are based on transition metals give 21% against 28%, with 83% of clearly different pairs in the right order, where our bar is 85%. All ten that measure over 300 µΩ cm came out at 0.4 to 0.7 of that. Only one of the 93 held nitrogen, and none was a boride or phosphide of an early transition metal.", "numerical_tests": "In tests on other cells, a 4×4×4 mesh moved seven resistivities by −2 to +7%. In PBEsol, 200 atoms moved three glasses' by about 1%, and raised a better conductor's by 19%. Our own sum on VASP's matrix elements agreed within 3% in three cells, in r²SCAN and PBEsol.", "cautions": ["Some of these results are doubtful; see the notes after them."], "at_300_k_microohm_cm": 112.0, "its_standard_error_over_the_cells": 3.0, "by_cell_microohm_cm": {"1": 109.0, "2": 114.0, "3": 106.0, "4": 109.0, "5": 123.0, "6": 113.0}, "at_other_broadenings_microohm_cm": {"0.05 eV": 113.0, "0.2 eV": 112.0, "0.4 eV": 109.0}, "notes_on_the_results": {"cautions": ["In cell 6, Bragg reflections are stronger than in most of our glasses, and such partial order can lower the resistivity.", "Among the checked alloys that were calculated at 100 to 200 µΩ cm, one constant did as well as this method (22%), so a small difference from another such alloy may not be real."]}}, "thermal_conductivity": {"method": "The electrons' part is from the same Kubo–Greenwood sums, in r²SCAN without spin, by our plane-wave PAW DFT code. The vibrations' part is by the harmonic theory of Allen and Feldman, in r²SCAN without spin, by our plane-wave PAW DFT code. That relaxed the atoms of cells 1 and 2 again, and found the force constants by perturbation theory, at 500 eV and Γ with the levels smeared by 0.2 eV. They were interpolated to 4×4×4 wavevectors, and the theory's delta function was given a standard deviation of 0.54 to 0.55 meV. The structure is frozen at every temperature. Anharmonicity and the long free paths of sound waves are left out.", "known_error": "It failed our check on 17 totals from laboratories, with a root-mean-square error of the logarithm of 44%, against 42% for a guess from one resistivity for all. Without one paper's three Fe–Sn films, whose values are indirect, those are 27 and 39%. By a split made afterwards, the seven non-magnetic ones, all bulk glasses of Zr or Pd, give 9 and 15%, but are too few to judge by. The electrons' part has the resistivity's error. In five non-magnetic glasses the vibrations' part was 0.4 to 0.8 of what the measured total leaves after the Wiedemann–Franz law. Only room temperature was compared.", "total_at_300_k_w_per_m_k": 7.23, "electrons_part_at_300_k_w_per_m_k": 6.42, "their_lorenz_number_v2_per_k2": 2.4e-08, "vibrations_part_at_300_k_w_per_m_k": 0.81, "total_by_temperature_w_per_m_k": {"100 K": 2.8, "150 K": 3.98, "200 K": 5.08, "250 K": 6.16, "300 K": 7.23, "400 K": 9.4, "500 K": 11.6, "600 K": 13.9}}, "thermopower": {"method": "The same Kubo–Greenwood sums, in r²SCAN without spin, by our plane-wave PAW DFT code.", "known_error": "It isn't converged in the mesh or the broadening, and halving or doubling that flipped its sign in about a third of 270 alloys. In three papers' nine glasses, eight of them based on Ca or Ga, its sign was right, and its root-mean-square error was 4 µV/K, against 6 for guessing zero. It didn't follow their changes with composition.", "at_300_k_microvolt_per_k": 2.5, "its_standard_error_over_the_cells": 0.3, "at_other_broadenings_microvolt_per_k": {"0.05 eV": 2.9, "0.2 eV": 1.6}}, "density_of_states": {"method": "Our sums over the same levels, in r²SCAN without spin, by our plane-wave PAW DFT code, each broadened by exp(−x²/s²) with s = 0.15 eV, and counting both spins.", "known_error": "It wasn't checked against measurements. A measured Sommerfeld coefficient is larger than the bare one, by the electrons' coupling to vibrations and spins.", "at_the_fermi_level_per_ev_and_atom": 0.88, "bare_sommerfeld_coefficient_mj_per_k2_and_mole_of_atoms": 2.1, "by_depth_below_the_fermi_level_per_ev_and_atom": {"0.5 eV": 1.05, "1 eV": 1.2, "1.5 eV": 1.35, "2 eV": 1.5, "2.5 eV": 1.6, "3 eV": 1.51, "3.5 eV": 1.16, "4 eV": 1.21, "4.5 eV": 1.02, "5 eV": 0.34, "5.5 eV": 0.17, "6 eV": 0.11, "6.5 eV": 0.08, "7 eV": 0.06, "7.5 eV": 0.01, "8 eV": 0.0}}, "thermodynamics": {"method": "Our harmonic sums over the modes of cells 1 and 2, in r²SCAN without spin, by our plane-wave PAW DFT code, at constant volume and with no part for electrons or spins.", "known_error": "They weren't checked against measurements. They leave out anharmonicity, expansion, the glass transition and the configurational entropy.", "heat_capacity_j_per_g_k": {"100 K": 0.179, "150 K": 0.226, "200 K": 0.248, "250 K": 0.26, "300 K": 0.266, "400 K": 0.273, "500 K": 0.277, "600 K": 0.278}, "vibrational_entropy_at_300_k_j_per_k_and_mole_of_atoms": 33.5, "zero_point_energy_mev_per_atom": 30.9}, "run_times": ["r²SCAN ground state and Kubo–Greenwood sums in our DFT code, 6 runs (100 atoms): 372 to 425 s each on 16 vCPUs (AMD EPYC).", "r²SCAN relaxation, perturbation theory and Allen–Feldman sums in our DFT code, 2 runs (100 atoms): 999 to 1,033 s each on 16 vCPUs (AMD EPYC)."]}